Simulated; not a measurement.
{"formula": "PuTaN3", "space_group": "Pnma", "property": "magnetic ground state among collinear orders", "method": {"name": "r²SCAN", "program": "dft", "known_error": "On compounds of Ce, Yb and the actinides in our tests, it told rightly whether a magnet has a net moment or is an antiferromagnet in 29 of 41, and gave moments to 30 of 43 that have no magnetic order."}, "notes": ["The moments are spins alone, and a site's is that within a sphere whose radius is about 0.4 of its atom's shortest bond.", "A label such as N2 counts that element's sites, in the structure's order.", "The values with spin–orbit coupling rest on a further run, with no atom moved and the spins started along c. All the others leave it out. A small change in an actinide's spin doesn't show that the coupling matters little.", "A partly filled 5f shell has several states in r²SCAN, and a calculation can end in one that is up to 0.1 eV per atom above the lowest, with another gap and another ranking of the magnetic orders.", "The moments on plutonium are the spins alone, without the orbital moment, which opposes the spin and is usually as large or larger. The real moments on plutonium, and their order, may be quite different, or they may vanish.", "r²SCAN puts the filled 5f levels of plutonium too high and the empty ones too low, so the real gap may be much wider than r²SCAN's."], "caution": "Some of these results are doubtful; see the notes after them.", "structure": {"cell": {"a": 5.706, "b": 7.914, "c": 5.506}, "sites": [["Pu", "4c", 0.053, 0.25, 0.4937], ["Ta", "4a", 0, 0, 0], ["N", "4c", 0.4647, 0.25, 0.6001], ["N", "8d", 0.187, 0.5494, 0.6853]], "relaxed_in": "r²SCAN", "starting_structure": "a guess, made by putting other elements into another crystal's structure, and relaxing or resizing it with learned potentials"}, "values": {"magnetic_order": "antiferromagnetic", "kind_of_order_is_decided_in_this_method": true, "net_moment_μB_per_formula_unit": 0.0, "site_moments_μB": {"Pu": [3.6, -3.6], "N2": [0.06, -0.06, 0.02, -0.02]}, "with_spin_orbit": {"sizes_of_spin_moments_μB": {"Pu": 3.43}}, "without_it_on_the_same_k_points": {"sizes_of_spin_moments_μB": {"Pu": 3.6}}, "list_of_orders": [{"order": "the ground state's order (spins opposed in none of the Pu–Pu pairs at 3.92 Å, 3/4 at 4.01 Å and half at 5.32 Å)", "energy_meV_per_magnetic_atom": -6.3}, {"order": "spins opposed in all of the Pu–Pu pairs at 3.92 Å, half at 4.01 Å and all at 5.32 Å", "energy_meV_per_magnetic_atom": -2.0}, {"order": "spins opposed in none of the Pu–Pu pairs at 3.92 Å, half at 4.01 Å and all at 5.32 Å", "energy_meV_per_magnetic_atom": -1.0}, {"order": "spins opposed in all of the Pu–Pu pairs at 3.92 Å, 3/4 at 4.01 Å and half at 5.32 Å", "energy_meV_per_magnetic_atom": -1.0}, {"order": "parallel spins", "energy_meV_per_magnetic_atom": 0}]}, "ground_state": {"method": "r²SCAN", "program": "dft", "energy_above_hull_meV_per_atom": 0}, "notes_on_the_results": {"notes": ["By their coarse meshes of k-points, the list's energies can be several meV off.", "Spins are parallel out to 3.92 Å, and opposed in 3/4 of the Pu–Pu pairs at 4.01 Å and in half at 5.32 Å. The spins form (011) layers 2.3 Å apart, two up and two down. The pairs that N bridges at over 140° are Pu–N–Pu at 5.32 Å (154°), half opposed.", "This is the lowest state found from 14 collinear starts. The list's distances and energies, per Pu, are from rougher runs with fewer k-points, on the structure relaxed from parallel spins. With the two compared states relaxed and with the full k-points, this state lies 6.4 meV per Pu below parallel spins. The list leaves out further states, from −0.9 up.", "The ground state's band edges weren't searched for again with spin–orbit coupling, so its gap with that may be too wide."]}}